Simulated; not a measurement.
{"material": "amorphous WO₃", "defect": "interstitial H", "method": "These results are calculated by density functional theory, in the hybrid HSE06 unless a key names another functional. The film is modelled by 6 periodic cells, with no surface, which were chosen from 7 for a low energy and a wide gap. First the learned potential PET-MAD-S 1.6 quenched them from the melt at about 70 K/ps, with springs to keep hot anions from pairing. r²SCAN then aged each by keeping whichever of over 100 local disturbances lowered it, and r²SCAN+rVV10 relaxed it to zero stress. Plain r²SCAN then relaxed its atoms once more. Each site is a random hollow of a cell. The film only relaxes about the defect, and isn't melted or annealed with it, so an impurity that was there during growth may be bonded otherwise. The search can move the defect by a bond or more, and to another place at each charge. Our plane-wave PAW DFT code relaxed each charge at fixed volume and spin, first in r²SCAN (500 eV) from distorted starts and from the neighbouring charges' structures, and then in HSE06 (450 eV) from the best of those, at Γ. Spin–orbit coupling and zero-point motion are left out. Charged cells have Kumagai and Oba's correction, and vertical levels that of Gake et al., both in our own code, with the film's dielectric constants from perturbation theory in r²SCAN, at Γ in one to three of its cells. A carrier that is trapped away from the defect gets a point charge of its own, even in a neutral cell. Where such a neutral has one pair and no spin, the defect's point charge is shifted by the dipole of the ions' moves. With a distant carrier the correction is rough, and can be off by more than the error stated below.", "known_error": "In our tests, mostly on vacancies, H and main-group guests in oxides and nitrides, a site's thermodynamic level in HSE06 moved by 0.05 eV in VASP at the same structures (root mean square), by 0.2 in a cell four times as large, and by 0.2 with 60% more starts, which moved a mean of six sites by 0.1. Most hardly moved, and a few by 1 eV or more. Those starts moved HSE06's vertical levels by 0.4 eV, and formation energies in both HSE06 and r²SCAN by 0.2, apart from two sites in Si₃N₄. Where we compared them, HSE06's gaps of such cells lay from about 1.5 eV under measured ones (SiO₂ and AlN) to about 1 over (Nb₂O₅), so whether a level near an edge is in a real film's gap isn't settled.", "check_against_measurements": "In HSE06, eleven vertical levels in amorphous oxides were 0.9 eV from measured absorption, photoemission and detrapping energies (root mean square), which misses our bar of 0.6, though an absorption also has the attraction that these leave out. The error in a change was 1.2 eV, against 2.1 for predicting none. HSE06's thermodynamic levels in two silicate glasses failed against redox potentials in melts: under 80% of pairs were in order, and changes were worse than predicting none. A melt compensates each charge and these cells don't, and the errors follow the defect's charge, by about 1 eV for each unit.", "definitions": "A level is the Fermi level at which two relaxed charges are equal in energy, whatever barrier lies between them. A vertical level keeps the atoms of its first charge, and has no attraction between electron and hole. Each method's edges are its own highest filled and lowest empty levels of the same cell with nothing added. They can be tail states, and they and the film's own traps can lie on the miscoordinated atoms that a fast quench leaves. U is the level at which a charge gains an electron less that at which it loses one. It is given only at sites where every carrier is on or beside the defect, so its mean needn't be the difference of the mean levels. A carrier counts as spread if under about half of it lies in a sphere of 15 atoms' volume. So small a cell can't hold a shallow, hydrogen-like state. A state with no unpaired electron is spin-restricted. Each method has its own state of each charge, which is the lowest that it found before any correction, except that one with a spread carrier has to be 0.7 eV lower to count, and one with a carrier trapped elsewhere 0.5 eV. Charges that weren't tried can be lower, as the film itself can trap further carriers. A bond is any contact within 0.45 Å of the covalent radii's sum that no third atom bridges at over 80°. But two cations, or two anions, that have two N or O neighbours in common count as bonded only if they share a filled orbital near the gap. Formation energies have the Fermi level at the method's own valence edge, and exchange atoms with H₂ molecules. They leave out what the glass itself gained, where undoing the defect shows a gain.", "charges_tried": ["+1", "0", "−1"], "sites": 6, "levels": [{"charges": "+1/0", "above_valence_edge_in_hse06_ev": {"mean": 3.42, "standard_deviation": 0.22, "sites": 6}, "below_conduction_edge_in_hse06_ev": {"mean": 0.35, "standard_deviation": 0.18, "sites": 6}, "above_valence_edge_by_site_in_hse06_ev": [3.47, 3.46, 3.22, 3.43, 3.14, 3.78], "above_valence_edge_where_all_carriers_are_on_or_beside_the_defect_in_hse06_ev": {"mean": 3.78, "sites": 1}, "above_valence_edge_in_r2scan_ev": {"mean": 2.61, "standard_deviation": 0.24, "sites": 6}, "notes_on_hse06": ["At 5 of the 6 sites a carrier lies mainly on the film's atoms beyond the defect's first neighbours at charge 0, in a trap that the film has anyway or that the defect made.", "At 1 of the 6 sites it lies above the conduction edge, so charge 0 is at best metastable.", "At 1 of the 6 sites the spin changes on the atoms beside the H, and hardly on the H itself."]}, {"charges": "0/−1", "above_valence_edge_in_hse06_ev": {"mean": 3.5, "standard_deviation": 0.18, "sites": 6}, "below_conduction_edge_in_hse06_ev": {"mean": 0.26, "standard_deviation": 0.11, "sites": 6}, "above_valence_edge_by_site_in_hse06_ev": [3.8, 3.63, 3.36, 3.5, 3.32, 3.4], "above_valence_edge_in_r2scan_ev": {"mean": 2.69, "standard_deviation": 0.23, "sites": 6}, "notes_on_hse06": ["At 5 of the 6 sites a carrier lies mainly on the film's atoms beyond the defect's first neighbours at charge 0 and −1, in a trap that the film has anyway or that the defect made.", "At 1 of the 6 sites a carrier lies mainly on the film's atoms beyond the defect's first neighbours at charge −1, in a trap that the film has anyway or that the defect made."]}, {"charges": "+1/−1", "above_valence_edge_in_hse06_ev": {"mean": 3.46, "standard_deviation": 0.17, "sites": 6}, "below_conduction_edge_in_hse06_ev": {"mean": 0.31, "standard_deviation": 0.09, "sites": 6}, "above_valence_edge_by_site_in_hse06_ev": [3.63, 3.54, 3.29, 3.47, 3.23, 3.59], "above_valence_edge_in_r2scan_ev": {"mean": 2.65, "standard_deviation": 0.18, "sites": 6}, "notes_on_hse06": ["At all 6 sites a carrier lies mainly on the film's atoms beyond the defect's first neighbours at charge −1, in a trap that the film has anyway or that the defect made."]}], "vertical_levels": [{"from_charge": "0", "to_charge": "+1", "above_valence_edge_in_hse06_ev": {"mean": 2.09, "sites": 1}, "below_conduction_edge_in_hse06_ev": {"mean": 1.68, "sites": 1}, "above_valence_edge_by_site_in_hse06_ev": [null, null, null, null, null, 2.09], "notes_on_hse06": ["At 5 of the 6 sites there is no value, as a carrier lay away from the defect, the orbital nearest the gap wasn't the defect's, the changed state wasn't found on it, or a calculation failed. Any mean leaves such sites out."]}], "states_in_hse06": [{"charge": "+1", "sites_by_where_its_carriers_lie": {"on or beside the defect": 6}, "sites_where_it_is_the_lowest_of_the_charges_tried_somewhere_in_the_gap": 6, "sites_by_unpaired_electrons": {"0": 6}, "bonds_of_the_added_H": {"O": {"mean_number": 1.2, "mean_length_angstrom": 1.05}}, "formation_energy_in_hse06_ev": {"mean": -3.9, "standard_deviation": 0.12, "sites": 6}, "formation_energy_in_r2scan_ev": {"mean": -3.01, "standard_deviation": 0.08, "sites": 6}}, {"charge": "0", "sites_by_where_its_carriers_lie": {"some trapped elsewhere in the film": 5, "on or beside the defect": 1}, "sites_where_it_is_the_lowest_of_the_charges_tried_somewhere_in_the_gap": 5, "sites_by_unpaired_electrons": {"1": 6}, "sites_by_element_with_most_spin": {"W": 6}, "the_guests_spin_and_bonds_are_of": "the 1 of these sites with no carrier elsewhere", "spin_on_the_added_H_where_the_state_has_unpaired_electrons": {"mean": 0.01, "sites": 1}, "bonds_of_the_added_H": {"O": {"mean_number": 1.0, "mean_length_angstrom": 0.96}}, "formation_energy_in_hse06_ev": {"mean": -0.48, "standard_deviation": 0.22, "sites": 6}, "formation_energy_in_r2scan_ev": {"mean": -0.4, "standard_deviation": 0.19, "sites": 6}}, {"charge": "−1", "sites_by_where_its_carriers_lie": {"some trapped elsewhere in the film": 6}, "sites_where_it_is_the_lowest_of_the_charges_tried_somewhere_in_the_gap": 6, "sites_by_unpaired_electrons": {"2": 5, "0": 1}, "sites_by_element_with_most_spin": {"W": 5}, "spin_on_the_added_H_where_the_state_has_unpaired_electrons": {"mean": 0.0, "standard_deviation": 0.0, "sites": 5}, "bonds_of_the_added_H": {"O": {"mean_number": 1.2, "mean_length_angstrom": 1.04}}, "formation_energy_in_hse06_ev": {"mean": 3.02, "standard_deviation": 0.36, "sites": 6}, "formation_energy_in_r2scan_ev": {"mean": 2.29, "standard_deviation": 0.31, "sites": 6}}], "film": {"cells": 6, "atoms_in_a_cell": {"O": 81, "W": 27}, "atoms_of_all_its_cells_by_number_of_bonds_in_r2scan": {"O": {"1": 110, "2": 355, "3": 20, "4": 1}, "W": {"4": 9, "5": 70, "6": 83}}, "density_in_r2scan_rvv10_g_per_cm3": 5.28, "static_dielectric_constant_in_r2scan": 15.91, "electronic_dielectric_constant_in_r2scan": 3.56, "gap_in_hse06_ev": 3.77, "gap_in_r2scan_ev": 2.71, "cells_found_to_trap_one_hole_stably_with_nothing_added_in_hse06": "6 of 6", "level_of_that_hole_above_valence_edge_in_hse06_ev": {"mean": 0.99, "standard_deviation": 0.1, "sites": 6}, "cells_found_to_trap_one_electron_stably_with_nothing_added_in_hse06": "6 of 6", "level_of_that_electron_above_valence_edge_in_hse06_ev": {"mean": 3.38, "standard_deviation": 0.18, "sites": 6}}, "run_times": ["a batch of r²SCAN relaxations in our DFT code, 136 runs (108 to 109 atoms): 14 to 1,444 s each on 16 vCPUs (AMD EPYC).", "a batch of HSE06 relaxations in our DFT code, 39 runs (2 to 109 atoms): 13 to 1,403 s each on 16 vCPUs (AMD EPYC).", "a batch of HSE06 single points in our DFT code (109 atoms): 57 s on 16 vCPUs (AMD EPYC).", "a further r²SCAN relaxation in our DFT code, 41 runs (109 atoms): 38 to 373 s each on 16 vCPUs (Intel Xeon).", "a further HSE06 relaxation in our DFT code, 16 runs (109 atoms): 168 to 1,262 s each on 16 vCPUs (Intel Xeon)."]}